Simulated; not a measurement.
{"molecule": "GeOI", "what": "The cross section and rate for the ionisation of iodooxogermanium by electrons, with its polarisability, in the gas", "formula": "GeIO", "about": "Each species is calculated as one molecule in vacuum, in its lowest form found. Molecules are chosen to fill series, and some have never been made.", "series": ["The ions of MOI, in the gas", "The ions of Ge(O)X, in the gas", "The ions of GeOIₙ, in the gas"], "method": {"structure": "The lowest form found of the neutral, a doublet, from starts that the learned potential OrbMol-v2 proposed. It was relaxed in ωB97X-D3(BJ), in PySCF.", "cross_section": "The binary-encounter-Bethe (BEB) model of Kim and Rudd (Phys. Rev. A 50, 3954), a formula with no fitted constant, on the binding and kinetic energies of Hartree–Fock orbitals from PySCF 2.15.1. Those are in def2-TZVP. The level with the largest share (91%) of the orbital that ωB97X-D3(BJ)'s ion lacks is moved to ωB97M-V's vertical ionisation energy, as is any that lies above that, and the others keep Hartree–Fock's energies, which are often too deep. The rates depend strongly on those levels, so they're rougher than the peak. It's the total over all the ions that a collision gives, but leaves out excitation followed by autoionisation. Orbitals of like energies are listed together. Atoms beyond Ne have that basis uncontracted, and SBKJC core potentials, after Huo and Kim (Chem. Phys. Lett. 319, 576). Ionisation from those cores is left out.", "on_G₀W₀'s_levels": "The same sum, on ωB97X-D3(BJ)'s orbitals in that basis, with their binding energies from PySCF's G₀W₀ (density-fitted, by analytic continuation), and with no level moved. Each estimates a band of the photoelectron spectrum, without spin–orbit coupling, though beyond about 20 eV a real band often breaks up into satellites. Levels that DFT puts deeper than 40 eV only keep DFT's energies, and are marked so. A level's make-up is Löwdin's, in the free atoms' orbitals. Each spin has levels of its own, which only roughly stand for the ion's multiplets.", "dipole_and_polarisability": "ωB97M-V without its VV10 term, in PySCF, with all electrons in x2c-TZVPPall and diffuse functions. The polarisability is the electronic part alone, from the dipole in small static fields."}, "checks_against_measurements": ["On 13 measured peak cross sections of main-group molecules (etchants, CO2 and halides of Si, Ga, Ge and Sn), BEB on Hartree–Fock's levels is off by a mean of 1.54 Å² (20.6%), and it misses the limits that were set beforehand (20% in values, 50% in their differences, and 85% of those with the right sign). Its mean signed error is -9.8%, and its largest is 3.71 Å². Its differences between related molecules are 38% off, and 10 of the 11 that are clearly not zero have the right sign. On those 13, BEB on G₀W₀'s levels is off by 22.7%, and misses the limits too. On 7 more (alcohols, oxides of nitrogen and C2H2), which are too few to judge, the two are off by 12.5% and 20.6%, or 16.1% and 19.5% with a rough value for SiMe4.", "The rates, and the cross sections away from the peak, aren't checked.", "On 240 measured photoelectron bands up to 20 eV, of 50 small closed-shell molecules with no metal (matched in order), G₀W₀ is off by a mean of 0.24 eV (1.6%) and at most 1.0 eV, which passes the limit of 3% that was set beforehand. On 58 measured first bands of closed shells, many with heavy atoms, G₀W₀ is off by a mean of 0.15 eV (1.3%) and at most 0.5 eV, which passes the limit of 3% that was set beforehand. Radicals' aren't checked.", "On 16 measured polarisabilities (of hydrides, halides, three metallocenes and OsO4), ωB97M-V is off by a mean of 0.31 Å³ (3.6%), which passes the limit of 6% that was set beforehand, as do its trends. It had no case like this one, so this counts as unchecked."], "doubts": ["Some of these results are doubtful; see the notes after them."], "vertical_ionisation_energy_eV": {"ωB97M-V": 9.65, "PBE0-D3(BJ)": 9.62, "r²SCAN-D4": 9.62, "B2GP-PLYP-D3(BJ)": 9.85, "CCSD(T)": 9.53}, "Hartree–Fock_orbitals_[binding_eV,kinetic_eV,electrons]": [[9.6, 17.4, 1, "moved to the ionisation energy"], [9.8, 18.2, 1], [10.8, 13.2, 3], [10.9, 13.0, 1], [13.6, 31.1, 1], [14.3, 52.9, 1], [14.6, 29.0, 1], [15.7, 58.9, 1], [17.5, 55.3, 1], [18.0, 38.3, 1], [19.5, 50.1, 1], [24.8, 10.2, 2], [33.7, 71.1, 1], [37.6, 78.4, 1], [561.0, 794.6, 2]], "BEB_cross_section_Å²": {"10 eV": 0.0475, "12 eV": 0.836, "15 eV": 2.39, "20 eV": 4.68, "30 eV": 7.42, "50 eV": 9.17, "70 eV": 9.25, "100 eV": 8.65, "200 eV": 6.53, "500 eV": 3.7, "1000 eV": 2.21}, "its_peak": {"eV": 61, "Å²": 9.3}, "BEB_rate_coefficient_for_Maxwellian_electrons_m³_per_s": {"kT = 2 eV": {"value": 3.9e-16, "with_the_methods'_highest_and_lowest_ionisation_energies": [3.8e-16, 4e-16]}, "kT = 3 eV": {"value": 3e-15, "with_the_methods'_highest_and_lowest_ionisation_energies": [2.9e-15, 3e-15]}, "kT = 5 eV": {"value": 1.7e-14, "with_the_methods'_highest_and_lowest_ionisation_energies": [1.7e-14, 1.7e-14]}, "kT = 10 eV": {"value": 7.8e-14, "with_the_methods'_highest_and_lowest_ionisation_energies": [7.7e-14, 7.8e-14]}}, "on_G₀W₀'s_levels": {"G₀W₀_levels_[binding_eV,kinetic_eV,electrons,make-up]": [[9.7, 25.7, 1, "41% I 5p, 22% Ge 4s"], [10.3, 25.7, 1, "70% I 5p, 25% O 2p"], [10.6, 21.2, 3, "83% I 5p"], [11.4, 29.9, 1, "40% O 2p, 30% I 5p"], [11.6, 42.1, 1, "64% O 2p, 21% Ge 4p"], [11.9, 39.4, 1, "50% O 2p, 31% I 5p"], [12.0, 45.1, 2, "68% O 2p"], [13.0, 42.4, 1, "56% O 2p, 27% I 5p"], [15.7, 26.4, 1, "43% Ge 4s, 22% O 2p"], [16.4, 25.7, 1, "46% Ge 4s, 21% O 2p"], [21.9, 10.6, 2, "84% I 5s"], [27.8, 71.6, 1, "77% O 2s"], [28.9, 74.0, 1, "78% O 2s"], [523.0, 793.9, 2, "100% O 1s", "DFT's"]], "BEB_cross_section_Å²": {"10 eV": 0.0199, "12 eV": 0.66, "15 eV": 2.37, "20 eV": 4.83, "30 eV": 7.86, "50 eV": 9.92, "70 eV": 10.1, "100 eV": 9.54, "200 eV": 7.26, "500 eV": 4.13, "1000 eV": 2.47}, "its_peak": {"eV": 64, "Å²": 10.1}, "BEB_rate_coefficient_for_Maxwellian_electrons_m³_per_s": {"kT = 2 eV": 3.6e-16, "kT = 3 eV": 2.9e-15, "kT = 5 eV": 1.7e-14, "kT = 10 eV": 8.2e-14}, "agreement": "Its first level, at 9.74 eV, is within 1% of ωB97M-V's vertical ionisation energy without its spin–orbit shift. Its peak is 9% above that on Hartree–Fock's levels, and its rate at kT = 3 eV is 3% below theirs."}, "in_ωB97M-V": {"dipole_moment_D": 2.97, "mean_polarisability_Å³": 11.0}, "atoms_in_ωB97X-D3(BJ)_Å": "Ge 0.000 0.000 0.000; O 1.204 -1.102 -0.183; I -0.462 1.049 2.249", "notes_on_the_results": {"doubts": ["In ωB97M-V, GeOI⁺ at the neutral's structure is a mixture of spins (⟨S²⟩ is 0.34, against 0.00 for a pure singlet), and no energy is corrected for that."]}, "run_times": ["ωB97X-D3(BJ) relaxations of a neutral species, with its vibrations, and its single points in four functionals and with spin–orbit coupling, and its ions at that structure, its Hartree–Fock orbitals and its dipole in small fields, in PySCF (3 atoms): 372 s on 4 vCPUs (AMD EPYC).", "ωB97X-D3(BJ) single points of a neutral and its cation, with the neutral's Hartree–Fock orbitals and G0W0 levels, in PySCF (3 atoms): 57 s on 4 vCPUs (Intel Xeon)."]}